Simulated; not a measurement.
{"formula": "Zr2Pd3Cu2", "space_group": "C2/m", "property": "electric field gradients and quadrupole couplings", "method": {"name": "r²SCAN", "program": "our DFT code", "known_error": "In our tests on 74 crystals, 83 quadrupole couplings of various elements lay typically 10% from the measured ones, and within 25% four times in five, though small ones can be far off."}, "notes": ["The gradients are for atoms at rest. Vzz is the tensor's principal value of largest size. A coupling is the size of eQVzz/h, for the isotope's tabulated quadrupole moment Q (Stone, IAEA, INDC(NDS)-0833, 2021). A site's number counts its element's sites in the structure's order."], "caution": "Some of these results are doubtful; see the notes after them.", "structure": {"cell": {"a": 9.053, "b": 3.879, "c": 6.303, "beta": 94.46}, "sites": [["Zr", "4i", 0.4158, 0, 0.2708], ["Pd", "2a", 0, 0, 0], ["Pd", "4i", 0.292, 0, 0.8391], ["Cu", "4i", 0.1352, 0, 0.4292]], "relaxed_in": "r²SCAN", "starting_structure": "a calculated one from the Alexandria database"}, "values": {"sites": {"Zr": {"Vzz_1e21_V_per_m2": 2.51, "asymmetry": 0.61, "isotope": "91Zr", "quadrupole_coupling_size_MHz": 10.7, "highest_NQR_line_MHz": 3.02}, "Pd1": {"Vzz_1e21_V_per_m2": -17.9, "asymmetry": 0.21, "isotope": "105Pd", "quadrupole_coupling_size_MHz": 285, "highest_NQR_line_MHz": 84.8}, "Pd2": {"Vzz_1e21_V_per_m2": 3.18, "asymmetry": 0.59, "isotope": "105Pd", "quadrupole_coupling_size_MHz": 50.7, "highest_NQR_line_MHz": 14.3}, "Cu": {"Vzz_1e21_V_per_m2": 1.44, "asymmetry": 0.97, "isotope": "63Cu", "quadrupole_coupling_size_MHz": 7.68, "highest_NQR_line_MHz": 4.41}}}, "ground_state": {"method": "r²SCAN", "program": "our DFT code", "energy_above_hull_meV_per_atom": 54, "magnetic_order": "none"}, "notes_on_the_results": {"notes": ["By Löwdin's projections, Cu's d orbitals hold 9.68 electrons, and dxy + dx²−y² − (dxz + dyz)/2 − dz² is +0.02, with z along the axis of Vzz. These counts move charge from anions to cations, so they compare only between sites with like neighbours, and to about 0.03 electron. A positive imbalance makes Vzz more positive, but uneven p orbitals, which aren't counted, often outweigh it.", "The gradient at Pd1 and Pd2 is what is left of large parts that cancel. In our repeats of gradients over 0.3 × 10²¹ V/m² that passed our other checks, our DFT code's and VASP's sizes differed by over a quarter at 3 of 36 sites of Pd and 12 of 55 of Pt.", "At Zr, Pd1 and Pd2, a coarser mesh of k-points may change the gradient by up to a quarter, or by 0.04 × 10²¹ V/m² where it is small.", "Where the asymmetry is near 1, Vzz's sign and axis say little."]}, "run_times": {"this_property": ["Our DFT code, r²SCAN single point with electric field gradients, 2 runs (7 atoms): 23 s (1,764 k-points) and 35 s (3,750 k-points) on 16 vCPUs (AMD EPYC).", "Our DFT code, r²SCAN single point (7 atoms, 810 k-points): 14 s on 16 vCPUs (AMD EPYC).", "Together these used 19 vCPU-minutes."]}}